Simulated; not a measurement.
{"formula": "Na3Al2(PO4)2F3", "space_group": "Cmc2_1", "property": "orbital make-up of the electronic states", "method": {"name": "r²SCAN, with Löwdin's projections of the states", "program": "our DFT code", "known_error": "In our tests on 61 crystals, our DFT code and VASP agreed within 0.05 eV on a centre and 1 point on a share nine times in ten, but another choice of orbitals often changes a share by 10 to 60% of itself, and typically moves a centre by 0.1 eV, or by 0.3 for an early metal's d and 0.7 for a metal's p."}, "notes": ["Our DFT code projects the states on free atoms' orbitals, made orthogonal by Löwdin's method, and our own script averages over energy, so counts and shares are approximate.", "A shell's centre is the mean energy of the middle 80% of its filled states, over all its element's atoms, and its marks are the means around their 10% and 90% points. Its count includes its share of the bonds, so a formally empty shell has one too.", "What a shell has below the lowest energy that is counted, as in the 2s bands of N, O and F, is left out, so its count can be short.", "Energies are from the valence-band top, and states are counted down to −12 eV. A shell may have gaps between its marks, so its centre is a mean and needn't be a level. Weight in a distant band can pull a mark far out, and the centre too.", "The shares of the highest filled and the lowest empty state are means over any states that are degenerate with them. Those within 0.3 eV can differ, since a flatter band nearby can outweigh that state.", "The remaining notes are on the crystal's structure and ground state.", "The gap in r²SCAN is typically 20 to 30% too narrow, by our tests."], "caution": "Some of these results are doubtful; see the notes after them.", "values": {"filled_shells": {"Al 3p": {"electrons_per_atom": 0.7, "centre_eV": -5.55, "lower_mark_eV": -8.1, "upper_mark_eV": -3.2}, "P 3p": {"electrons_per_atom": 1.1, "centre_eV": -5.41, "lower_mark_eV": -7.0, "upper_mark_eV": -3.1}, "O 2p": {"electrons_per_atom": 5.1, "centre_eV": -3.05, "lower_mark_eV": -6.8, "upper_mark_eV": -0.8}, "F 2p": {"electrons_per_atom": 5.7, "centre_eV": -3.9, "lower_mark_eV": -5.7, "upper_mark_eV": -2.5}}, "shares_within_0.3_eV_of_the_valence_band_top_percent": {"O 2p": 99, "the rest": 1}, "shares_within_0.3_eV_of_the_conduction_band_bottom_percent": {"Al 3p": 3, "O 2p": 1, "the rest": 95}, "shares_of_the_highest_filled_state_percent": {"O 2p": 99, "the rest": 1}, "shares_of_the_lowest_empty_state_percent": {"Al 3p": 2, "the rest": 98}}, "structure": {"cell": {"a": 10.373, "b": 8.785, "c": 8.77}, "sites": [["Na", "4a", 0, 0.025, 0], ["Na", "4a", 0, 0.2734, 0.2321], ["Na", "4a", 0, 0.3745, 0.8582], ["Al", "8b", 0.1788, 0.2542, 0.5163], ["P", "8b", 0.2466, -0.0022, 0.7615], ["O", "8b", 0.1604, 0.0953, 0.6595], ["O", "8b", 0.158, 0.1034, 0.3589], ["O", "8b", 0.1611, 0.3987, 0.6684], ["O", "8b", 0.1654, 0.4049, 0.3634], ["F", "4a", 0, 0.2522, 0.5087], ["F", "8b", 0.1451, 0.2451, 0.0177]], "relaxed_in": "r²SCAN", "starting_structure": "a calculated one from the Materials Project"}, "ground_state": {"method": "r²SCAN", "program": "our DFT code", "energy_above_hull_meV_per_atom": 6, "magnetic_order": "none"}, "notes_on_the_results": {"notes": ["The rest of the states lies in shells that aren't named, such as most elements' outer s, or in no orbital, as between the atoms. At the conduction-band bottom it is so large that the named shells are a poor description. Most metals' empty p shells aren't projected on, so their neighbours' counts and shares take in part of that weight."]}, "run_times": {"this_property": ["Our DFT code, r²SCAN single point with density of states (36 atoms, 48 k-points, 567-point k-mesh for the density of states): 1.9 min on 16 vCPUs (Intel Xeon)."]}}